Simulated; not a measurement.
{"formula": "KB3H8", "space_group": "Cmcm", "property": "relaxed structure and formation energy", "method": {"name": "r²SCAN", "program": "dft", "known_error": "On compounds other than oxides and halides in our tests, it missed measured formation enthalpies by 0.06 eV per atom and volumes by 1.6% on average. Its competing phases and elements may have used any of our builds. Put on one zero, their energies agreed within 0.13 meV per atom in nine of ten, but about one magnetic run in fifty ended in another state."}, "notes": ["A learned potential took the relaxation's first steps, and DFT finished it. No distortion of lower symmetry was looked for, except any that an order of spins or orbitals brings, so the crystal may be unstable against one.", "The hull is built from a list of measured and predicted phases of these elements, in the same method. Most of those were relaxed by a learned potential and then loosely by DFT, which in a few left the potential's cell as it was.", "The formation energy leaves out zero-point energy, which matters with so much hydrogen.", "A label such as B1 counts that element's sites, in the structure's order.", "The formation energy is relative to bcc K, α-rhombohedral B and H₂ molecules.", "The gap in r²SCAN is typically 20 to 30% too narrow, by our tests."], "caution": "Some of these results are doubtful; see the notes after them.", "structure": {"cell": {"a": 7.243, "b": 7.974, "c": 8.046}, "sites": [["K", "4c", 0, 0.1657, 0.25], ["B", "4c", 0, 0.5912, 0.25], ["B", "8f", 0, 0.2172, 0.6383], ["H", "8f", 0, 0.3612, 0.5738], ["H", "8g", 0.1397, 0.5097, 0.25], ["H", "16h", 0.1408, 0.1552, 0.5872]], "relaxed_in": "r²SCAN", "before_relaxation": {"source": "a measured one from the Crystallography Open Database", "space_group": "Cmcm", "cell": {"a": 7.426, "b": 8.081, "c": 8.196}, "sites": [["K", "4c", 0, 0.17, 0.25], ["B", "4c", 0, 0.5893, 0.25], ["B", "8f", 0, 0.2213, 0.6404], ["H", "8f", 0, 0.3644, 0.5769], ["H", "8g", 0.1369, 0.508, 0.25], ["H", "16h", 0.1382, 0.1605, 0.5892]]}}, "values": {"formation_energy_eV_per_atom": -0.258, "energy_above_hull_meV_per_atom": 56, "cohesive_energy_eV_per_atom": 3.43, "band_gap_eV": 6.22, "gap_is_direct": false, "least_direct_gap_eV": 6.27, "density_g_per_cm3": 1.14, "volume_Å3_per_atom": 9.68, "magnetic_order": "none", "dimensions_of_bonding": 3, "is_polar": false, "nearest_neighbours_Å": {"B–H": 1.2, "K–H": 2.89}, "neighbours": {"K": "18 H at 2.89 to 3.24 Å", "B1": "4 H (2 at 1.20 and 2 at 1.47 Å) and 2 B at 1.77 Å (B–B–B 61°)", "B2": "3 H (2 at 1.21 and 1 at 1.26 Å) and 2 B at 1.77 and 1.80 Å (B–B–B 60°)", "H1": "2 B at 1.26 and 1.47 Å (81° apart) and 1 K at 3.04 Å", "H2": "1 B at 1.20 Å and 2 K at 2.89 and 2.92 Å", "H3": "1 B at 1.21 Å and 3 K (1 at 2.90, 1 at 3.05 and 1 at 3.24 Å)"}, "shortest_distances_of_other_pairs_Å": {"K–B": 3.15}, "lowest_mixture_of_other_formulas": [{"formula": "K2B12H12", "space_group": "Fm-3", "share_of_atoms": 0.433, "formation_energy_eV_per_atom": -0.409, "structure_is_from": "the Materials Project"}, {"formula": "KBH4", "space_group": "P4_2/nmc", "share_of_atoms": 0.3, "formation_energy_eV_per_atom": -0.455, "structure_is_from": "the Materials Project"}, {"formula": "H2", "share_of_atoms": 0.267}], "energy_above_that_mixture_meV_per_atom": 56}, "measured": ["Measured at 298 K: a = 7.426 Å, b = 8.081 Å and c = 8.196 Å (Grinderslev et al., Dalton Transactions, 2019; COD 7701573). The relaxed volume is 5.5% smaller. In the measured cell, the relaxed fractional coordinates put every atom within 0.05 Å of its measured place.", "Measured: volume 10.25 Å³/atom (298 K, diffraction)."], "notes_on_the_results": {"notes": ["Its volume ends 6% smaller than in the measured structure from which it began, which is beyond the usual error.", "Through its 4 H, B1 shares corners with 2 B (B–H–B 81°). Through its 3 H, B2 shares a corner with 1 B (B–H–B 81°). That count leaves out K.", "Another structure of this formula, a measured one (COD 7701572) in space group P2_1/m, lies 1 meV per atom below the crystal, which counts as a tie, and its volume is about 2% larger.", "The relaxed crystal is itself among the listed phases, and the Materials Project or the COD lists a sample in its space group.", "No moments survive from a start with parallel spins.", "The band gap is indirect, from the zone-boundary point k = (0, 1, 0) to the zone-boundary point k = (0, 1, 0.5). The least direct gap lies at the zone-boundary point k = (0, 1, 0). Here k is in the reciprocal axes of the conventional cell."]}, "run_times": {"relaxation_and_ground_state": ["r²SCAN single point (24 atoms, 48 k-points, spin-polarised): 12 s on 4 vCPUs (AMD EPYC).", "r²SCAN relaxation, 2 runs (24 atoms): 8 s (150 k-points, 2 steps) and 9 s (48 k-points, 10 steps) on 16 vCPUs (AMD EPYC).", "r²SCAN single point with band energies (24 atoms, 48 k-points, bands at 67 k-points): 7 s on 16 vCPUs (AMD EPYC).", "r²SCAN single point with band energies, 2 runs (24 atoms, 48 k-points): 7 s (bands at 10 k-points) and 9 s (bands at 22 k-points) on 4 vCPUs (AMD EPYC).", "Together these used 8.3 vCPU-minutes."]}}